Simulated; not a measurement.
{"material": "amorphous SiO₂/largely crystalline HfO₂ with an oxide layer of Gd", "family": "dipole layers between amorphous silica and largely crystalline hafnia", "design": {"dopant": "Gd", "codopant": null, "share": 50}, "added_cations_1e14_per_cm2": {"Gd": 7.26}, "method": "Learned potentials made this structure. NEP89 quenched the two films, and PET-MAD relaxed them, and then, with every mass set to 25 u, melted the middle of the stack at 5000 K, held it at 3200 K for 4.5 ps, cooled it to 1400 K in 9 ps and then to 100 K, and relaxed it. r²SCAN in VASP at 420 eV (PAW, Γ point, dipole correction) then relaxed it for up to 12 steps, towards 0.12 eV/Å. Atoms tagged 0 stayed where the potentials put them, and those tagged 2 moved as one body. A threshold shift is the vacuum step of a blank, which is the same stack with a layer of HfO₂, less this stack's. The learned potential is poor for open 4f shells, so it melted Y in place of Gd, and only the DFT relaxation tells the two apart. There Gd is trivalent, with its 4f electrons held in the core, so their levels are left out of the gap. Our DFT code has no PAW file of Eu, Gd or Yb with 4f in the core, so VASP calculated these cells. The undoped ones are our DFT code's.", "check_against_measurements": "This method missed its check: for six elements, differences between mean shifts were 0.32 V off, where 0.25 was allowed and predicting no change gives 0.44. That supports a large change's direction, and not its size. The other quantities are unchecked. Measured with Gd alone, in other stacks: about −0.35 V from a cap of unknown dose, though +0.11 V without the gate's silicon overlayer (Caraveo-Frescas et al., Applied Physics Letters, 2012).", "limits": "There is no silicon channel, gate metal or fixed charge, and the layer was put at the interface by hand. The potentials have no explicit long-range electrostatics. PET-MAD's energies favour large dipoles more than r²SCAN's do, so it probably exaggerates differences between layers. The slab's free faces can set its gap. The melt's height is fixed by an assumed volume for each oxide, which the added thickness mostly repeats.", "note": "This is one small glass. Its step scatters from glass to glass by 0.6 to 1.2 V, depending on the layer, so only the mean of many is a prediction. A state's shares are of its weight inside VASP's PAW spheres, and another division would give other shares.", "zero_of_the_shifts": "The blank only adds HfO₂ to HfO₂, which should shift nothing, yet its vacuum step lies 0.26 ± 0.05 V from that of the stack with no layer, for an unknown cause. So the zero of these shifts is unsure by about that much, and those from the blank were mostly more negative than the measured ones.", "threshold_shift_of_all_cells_V": {"mean": -0.396, "standard_error": 0.07, "cells": 127, "mean_from_the_stack_with_no_layer": -0.132}, "r2SCAN": {"vacuum_step_hafnia_less_silica_eV": -0.76, "slab_gap_eV": 3.896, "highest_filled_state_shares": {"O": 0.89, "Si": 0.0, "Hf": 0.06, "Gd": 0.05}, "lowest_empty_state_shares": {"O": 0.13, "Si": 0.0, "Hf": 0.87, "Gd": 0.0}, "threshold_shift_V": -0.238, "largest_force_left_eV_per_angstrom": 0.207, "dopants": {"Gd": {"effective_coordination_number": 5.22, "oxygen_bond_angstrom": 2.299, "share_of_its_oxygens_on_Si": 0.28, "share_of_its_oxygens_on_Hf": 0.69}}, "Si_O_Si_bridges": 44, "oxygens_on_one_Si": 8, "O_O_bonds": 0}, "structure_from_the_learned_potentials": {"cell_angstrom": [10.5, 10.5, 29.0], "elements": "O O Si Si Si Si O Si O O O Si O O O O O O O O Si Si Si Si O O O O O O O Si O O O O O O Si O Si O O O Si Si Si Si O O Si Si Si O O O Si O O O O O O Si Si Si O O O O O O Hf O O O Hf O Hf O O Hf Hf O Hf O O O O Hf O Hf Hf O O O O O O O O O O O O O O O O Hf O O Hf Hf O Hf O O O O Hf Hf Hf O Hf Hf Hf Hf O O O O O O Hf O O O O Hf Hf O O Hf O O O Gd Gd O O O Gd Gd O O O O Gd O Gd Gd O Gd", "tags": "01000011111001110101001001000010001001101101101111101111101100010011000011211122222122212221112211222121211111121222211212121221121122211211212111111111111111111111", "positions_angstrom": [[1.488, 1.186, 6.823], [3.32, 1.334, 9.796], [5.208, 3.607, 6.167], [2.001, 6.512, 8.388], [0.108, 1.765, 7.517], [2.524, 10.424, 6.597], [10.354, 1.519, 14.917], [8.908, 1.311, 14.261], [2.337, 3.5, 10.592], [1.196, 1.282, 11.415], [9.161, 1.371, 12.616], [10.142, 4.735, 7.817], [2.964, 9.984, 8.116], [2.219, 4.588, 16.336], [4.657, 9.612, 10.118], [8.608, 8.457, 10.5], [0.076, 7.246, 5.023], [0.341, 6.109, 11.908], [6.92, 10.474, 6.036], [6.305, 8.368, 11.812], [5.449, 0.636, 6.369], [6.545, 5.991, 6.309], [3.619, 4.359, 11.216], [3.738, 6.014, 6.032], [5.057, 3.62, 7.783], [6.806, 3.905, 9.74], [7.717, 6.801, 5.553], [5.443, 2.107, 5.69], [2.614, 6.814, 5.199], [1.752, 9.341, 5.665], [2.058, 7.023, 9.91], [5.653, 4.68, 8.847], [9.348, 0.839, 7.008], [1.266, 7.563, 7.392], [7.348, 6.242, 10.449], [9.539, 5.99, 6.997], [3.376, 6.123, 7.617], [5.082, 0.229, 12.49], [9.461, 5.692, 12.676], [9.103, 8.836, 6.138], [5.73, 9.851, 11.346], [0.66, 1.98, 9.036], [10.342, 3.314, 7.037], [9.53, 0.305, 10.184], [8.065, 4.778, 10.256], [9.23, 7.217, 5.953], [1.868, 2.048, 10.089], [7.618, 7.535, 11.358], [4.49, 4.963, 9.96], [9.188, 4.576, 9.119], [10.184, 0.55, 11.671], [4.172, 0.146, 8.994], [1.806, 6.711, 11.497], [8.748, 4.551, 11.723], [8.467, 7.059, 12.673], [2.062, 8.083, 12.278], [1.232, 9.044, 13.311], [7.96, 9.428, 8.233], [10.472, 9.66, 12.435], [6.989, 0.04, 10.541], [6.523, 4.466, 5.741], [3.907, 4.44, 5.604], [3.986, 0.092, 5.85], [8.253, 9.859, 9.799], [1.427, 7.761, 5.775], [8.323, 10.082, 6.806], [4.322, 3.512, 12.387], [2.927, 5.635, 11.967], [5.176, 6.732, 5.842], [1.083, 5.178, 8.428], [6.45, 5.825, 7.959], [5.37, 0.556, 7.989], [7.597, 1.596, 19.686], [5.878, 5.543, 20.26], [7.642, 4.266, 22.154], [3.887, 8.79, 19.17], [9.592, 9.534, 18.405], [9.424, 5.62, 20.294], [7.642, 8.046, 23.533], [0.647, 6.8, 21.952], [4.142, 4.271, 22.164], [5.893, 5.382, 22.438], [4.14, 8.049, 23.539], [5.786, 9.356, 16.547], [5.892, 0.138, 22.446], [0.642, 4.27, 22.164], [9.392, 1.501, 23.926], [6.025, 2.815, 20.051], [2.391, 1.505, 23.933], [4.142, 2.801, 23.557], [5.892, 1.503, 23.924], [0.498, 7.059, 19.852], [7.52, 6.766, 19.76], [1.044, 3.441, 19.086], [2.392, 9.198, 23.97], [2.392, 3.95, 23.977], [6.15, 7.369, 18.181], [2.309, 1.583, 16.832], [9.388, 3.946, 23.975], [0.645, 9.524, 22.154], [4.134, 1.552, 21.97], [2.426, 5.991, 20.167], [2.391, 6.755, 23.917], [3.795, 3.37, 18.873], [7.641, 1.548, 21.968], [9.475, 8.457, 16.807], [7.259, 2.465, 17.799], [9.107, 8.04, 19.702], [9.207, 2.831, 19.767], [5.184, 7.433, 16.319], [3.845, 6.463, 15.042], [4.13, 6.8, 21.953], [5.786, 9.438, 18.744], [0.644, 8.048, 23.538], [5.894, 9.194, 23.965], [2.392, 0.144, 22.451], [7.642, 9.52, 22.147], [2.399, 0.802, 20.127], [7.878, 5.284, 18.131], [4.14, 9.525, 22.154], [1.188, 2.693, 15.818], [0.642, 2.801, 23.558], [4.328, 1.702, 19.85], [9.393, 6.751, 23.905], [0.49, 1.634, 19.83], [9.392, 5.381, 22.437], [2.392, 5.388, 22.442], [4.389, 7.002, 19.821], [5.925, 0.314, 20.344], [5.895, 3.947, 23.976], [9.9, 3.766, 16.665], [4.07, 5.984, 18.007], [5.89, 6.754, 23.904], [0.644, 1.553, 21.971], [7.642, 2.799, 23.554], [0.293, 0.624, 18.138], [9.38, 0.335, 20.323], [9.391, 9.191, 23.963], [6.111, 8.164, 20.384], [9.672, 4.362, 18.536], [9.394, 0.138, 22.447], [0.544, 8.097, 14.448], [7.64, 6.794, 21.95], [2.452, 4.727, 18.354], [9.461, 5.338, 14.227], [8.196, 10.405, 14.784], [4.685, 0.667, 18.156], [3.224, 1.315, 12.864], [6.728, 0.937, 16.333], [7.808, 2.393, 14.813], [2.502, 2.797, 14.291], [6.909, 6.848, 15.428], [5.841, 4.194, 18.297], [7.945, 4.481, 15.676], [3.098, 8.433, 16.593], [0.992, 8.709, 18.934], [2.199, 10.213, 13.776], [5.706, 4.079, 16.012], [4.029, 4.368, 14.664], [7.643, 10.435, 18.282], [2.52, 10.147, 17.836], [1.842, 6.976, 15.894], [0.634, 5.936, 18.17], [8.632, 8.195, 14.919]]}, "structure_after_r2SCAN": {"cell_angstrom": [10.5, 10.5, 29.0], "elements": "O O Si Si Si Si O Si O O O Si O O O O O O O O Si Si Si Si O O O O O O O Si O O O O O O Si O Si O O O Si Si Si Si O O Si Si Si O O O Si O O O O O O Si Si Si O O O O O O Hf O O O Hf O Hf O O Hf Hf O Hf O O O O Hf O Hf Hf O O O O O O O O O O O O O O O O Hf O O Hf Hf O Hf O O O O Hf Hf Hf O Hf Hf Hf Hf O O O O O O Hf O O O O Hf Hf O O Hf O O O Gd Gd O O O Gd Gd O O O O Gd O Gd Gd O Gd", "tags": "01000011111001110101001001000010001001101101101111101111101100010011000011211122222122212221112211222121211111121222211212121221121122211211212111111111111111111111", "positions_angstrom": [[1.488, 1.186, 6.823], [3.375, 1.392, 9.714], [5.208, 3.607, 6.167], [2.001, 6.512, 8.388], [0.108, 1.765, 7.517], [2.524, 10.424, 6.597], [10.715, 1.388, 14.773], [9.256, 1.213, 14.138], [2.366, 3.474, 10.61], [1.331, 1.141, 11.298], [9.39, 1.268, 12.489], [10.142, 4.735, 7.817], [2.964, 9.984, 8.116], [2.692, 4.376, 16.185], [4.694, 9.684, 10.168], [8.644, 8.362, 10.446], [0.076, 7.246, 5.023], [0.414, 6.133, 11.738], [6.92, 10.474, 6.036], [6.372, 8.344, 11.804], [5.449, 0.636, 6.369], [6.545, 5.991, 6.309], [3.682, 4.318, 11.186], [3.738, 6.014, 6.032], [5.057, 3.62, 7.783], [6.8, 3.87, 9.726], [7.717, 6.801, 5.553], [5.443, 2.107, 5.69], [2.614, 6.814, 5.199], [1.752, 9.341, 5.665], [2.152, 7.035, 9.886], [5.653, 4.68, 8.847], [9.348, 0.839, 7.008], [1.266, 7.563, 7.392], [7.328, 6.18, 10.471], [9.539, 5.99, 6.997], [3.376, 6.123, 7.617], [5.273, 0.229, 12.534], [9.599, 5.671, 12.572], [9.103, 8.836, 6.138], [5.84, 9.846, 11.357], [0.672, 2.016, 9.025], [10.342, 3.314, 7.037], [9.671, 0.161, 10.083], [8.067, 4.732, 10.25], [9.23, 7.217, 5.953], [1.909, 2.05, 10.04], [7.661, 7.477, 11.353], [4.484, 4.988, 9.922], [9.168, 4.554, 9.09], [10.354, 0.394, 11.555], [4.172, 0.146, 8.994], [1.921, 6.678, 11.46], [8.824, 4.516, 11.68], [8.555, 6.994, 12.634], [2.268, 7.998, 12.286], [1.384, 8.961, 13.272], [7.96, 9.428, 8.233], [10.647, 9.508, 12.316], [7.106, 0.003, 10.548], [6.523, 4.466, 5.741], [3.907, 4.44, 5.604], [3.986, 0.092, 5.85], [8.33, 9.788, 9.781], [1.427, 7.761, 5.775], [8.323, 10.082, 6.806], [4.51, 3.45, 12.239], [2.981, 5.563, 11.956], [5.176, 6.732, 5.842], [1.083, 5.178, 8.428], [6.45, 5.825, 7.959], [5.37, 0.556, 7.989], [8.193, 1.481, 19.454], [6.488, 5.453, 20.016], [8.263, 4.154, 21.866], [4.505, 8.665, 18.846], [10.13, 9.447, 18.203], [10.049, 5.514, 20.024], [8.263, 7.935, 23.245], [1.268, 6.688, 21.664], [4.763, 4.16, 21.876], [6.514, 5.271, 22.149], [4.761, 7.938, 23.251], [6.354, 9.125, 16.28], [6.513, 0.027, 22.158], [1.263, 4.159, 21.875], [10.013, 1.389, 23.638], [6.596, 2.676, 19.819], [3.012, 1.394, 23.645], [4.763, 2.69, 23.269], [6.513, 1.391, 23.635], [1.077, 6.96, 19.587], [8.124, 6.677, 19.495], [1.605, 3.276, 18.732], [3.013, 9.086, 23.682], [3.013, 3.839, 23.688], [6.681, 7.226, 17.974], [2.947, 1.402, 16.443], [10.009, 3.834, 23.687], [1.266, 9.413, 21.865], [4.755, 1.441, 21.682], [3.021, 5.885, 19.896], [3.012, 6.644, 23.629], [4.331, 3.242, 18.709], [8.262, 1.436, 21.68], [9.739, 8.25, 16.743], [7.933, 2.414, 17.619], [9.712, 7.948, 19.518], [9.824, 2.706, 19.563], [5.486, 7.25, 16.188], [4.235, 6.224, 14.889], [4.751, 6.689, 21.665], [6.416, 9.312, 18.446], [1.265, 7.936, 23.25], [6.515, 9.082, 23.677], [3.013, 0.032, 22.163], [8.263, 9.409, 21.859], [2.997, 0.669, 19.848], [8.454, 5.197, 17.926], [4.761, 9.413, 21.865], [1.59, 2.502, 15.701], [1.263, 2.689, 23.27], [4.912, 1.55, 19.591], [10.014, 6.639, 23.617], [1.087, 1.513, 19.557], [10.013, 5.27, 22.149], [3.013, 5.276, 22.154], [5.02, 6.911, 19.564], [6.503, 0.192, 20.067], [6.516, 3.836, 23.688], [10.403, 3.67, 16.451], [4.646, 5.852, 17.736], [6.511, 6.642, 23.616], [1.265, 1.441, 21.683], [8.263, 2.687, 23.266], [0.86, 0.538, 17.844], [10.0, 0.213, 20.045], [10.012, 9.08, 23.675], [6.721, 8.074, 20.116], [10.221, 4.236, 18.323], [10.014, 0.026, 22.158], [0.725, 8.005, 14.403], [8.261, 6.683, 21.661], [3.017, 4.603, 18.158], [9.787, 5.302, 14.1], [8.495, 10.363, 14.689], [5.318, 0.574, 17.855], [3.33, 1.232, 12.71], [6.969, 1.074, 16.121], [8.204, 2.357, 14.607], [2.665, 2.779, 14.062], [7.16, 6.474, 15.314], [6.392, 4.054, 18.109], [8.379, 4.356, 15.541], [3.532, 8.212, 16.325], [1.526, 8.59, 18.611], [2.33, 10.154, 13.715], [6.087, 3.468, 15.876], [4.418, 4.117, 14.561], [8.207, 10.354, 18.07], [3.085, 10.012, 17.536], [2.162, 6.756, 15.682], [1.207, 5.816, 17.92], [8.718, 8.133, 14.927]]}, "run_times": ["melt and quench of 2 cells with the learned potential PET-MAD, 64 runs (164 atoms): 2,354 to 4,982 s each on 4 vCPUs (AMD EPYC, Intel Xeon).", "r²SCAN relaxation in VASP, 128 runs (164 atoms): 1,077 to 14,718 s each on 16 vCPUs (AMD EPYC, Intel Xeon).", "HSE06 single point in VASP, 4 runs (164 atoms): 1,086 to 1,858 s each on 16 vCPUs (AMD EPYC)."]}